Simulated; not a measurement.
{"material": "amorphous Ge₀.₆Mg₀.₄O₁.₆ on GaN", "family": "amorphous insulators on GaN and silicon carbide", "design": {"channel": "GaN", "host": "Ge", "guest": "Mg", "share": 0.4, "nitrogen": 0}, "what": "one periodic stack of amorphous Ge₀.₆Mg₀.₄O₁.₆ and GaN(0001), with two interfaces", "formula": "Ga120Mg19Ge29H18N120O86", "method": "Quenched from the melt with the learned potential PET-MAD, and partly relaxed in r²SCAN with the channel's inner planes held. The barriers use this stack's line-up, HSE06 edges for the channel, and dielectric-dependent PBE0 edges for the vibrating glass. The channel is two mirrored halves, whose backs are capped with hydrogen and face each other across a gap.", "check_against_measurements": {"summary": "Barriers for holes were compared with 18 photoemission values from three groups, mostly of simple oxides on GaN. A change of insulator within one group's values was 0.63 eV off, against 1.03 eV for predicting no change, but among the metal oxides alone it was hardly better than predicting no change. Barriers for electrons failed the same check (1.6 eV off, no better than no change), and oxynitrides, the interface's own dipole and the other properties are unchecked.", "properties": {"barrier for holes": {"bar": "missed, with an error in a change of 0.63 eV, where 0.5 was allowed and predicting no change gives 1.03", "least_change_taken_as_resolved": "0.65 eV"}}, "failed": {"barrier for electrons": "an error in a change of 1.63 eV, against a bar of 0.50 and 1.60 for predicting no change"}}, "caveats": ["The hybrid's gaps of these glasses can miss those of real films by about 2 eV either way. Silica's is 9.9 eV against a measured 8.9 (Afanas'ev and Stesmans, 2000), and MgO's barriers on GaN are 2.3 eV for holes and 0.1 for electrons, against a measured 1.2 and 2.8 (Supardan and colleagues, 2019)."], "caution": "Some of these results are doubtful; see the notes after them.", "quench_ps": 14.1, "barriers_ev": {"electrons": 0.28, "holes": 2.668}, "r2scan_gap_at_one_k_point_ev": 1.811, "largest_force_left_ev_angstrom": 0.12, "structure_from_learned_potential": {"lattice_angstrom": [[9.567, 5.524, 0.0], [-9.567, 5.524, 0.0], [0.0, 0.0, 47.381]], "sites_fractional": [["Ga", 0.0027, 0.5035, 0.5909], ["Ga", 0.1659, 0.8358, 0.5939], ["Ga", 0.9944, 0.9984, 0.5916], ["Ga", 0.1645, 0.3335, 0.5931], ["Ga", 0.3362, 0.6702, 0.5938], ["Ga", 0.3308, 0.1695, 0.5925], ["Ga", 0.5094, 0.502, 0.5957], ["Ga", 0.6668, 0.8367, 0.5941], ["Ga", 0.4976, 0.0044, 0.5919], ["Ga", 0.6677, 0.3349, 0.5907], ["Ga", 0.8396, 0.6732, 0.5903], ["Ga", 0.8323, 0.1689, 0.591], ["N", 0.1709, 0.6692, 0.5788], ["N", 0.3303, 0.0022, 0.5785], ["N", 0.1635, 0.1684, 0.5787], ["N", 0.3381, 0.5009, 0.5818], ["N", 0.5011, 0.8365, 0.5793], ["N", 0.5002, 0.3362, 0.5786], ["N", 0.6686, 0.6714, 0.5794], ["N", 0.8279, 0.0004, 0.5783], ["N", 0.6662, 0.1687, 0.5778], ["N", 0.8352, 0.5019, 0.5778], ["N", 0.0033, 0.8371, 0.5776], ["N", 0.0011, 0.3353, 0.5781], ["Ga", 0.1679, 0.6677, 0.5379], ["Ga", 0.3324, 0.0001, 0.5378], ["Ga", 0.1663, 0.1669, 0.5378], ["Ga", 0.3345, 0.5001, 0.539], ["Ga", 0.5005, 0.8337, 0.5381], ["Ga", 0.4995, 0.334, 0.5377], ["Ga", 0.6663, 0.6674, 0.5381], ["Ga", 0.8321, 0.9994, 0.5375], ["Ga", 0.6663, 0.1666, 0.5371], ["Ga", 0.8336, 0.5, 0.537], ["Ga", 0.0013, 0.8341, 0.5372], ["Ga", 0.0005, 0.3335, 0.5373], ["N", 0.0, 0.5, 0.5238], ["N", 0.1667, 0.8333, 0.5238], ["N", 0.0, 0.0, 0.5238], ["N", 0.1667, 0.3333, 0.5238], ["N", 0.3333, 0.6667, 0.5238], ["N", 0.3333, 0.1667, 0.5238], ["N", 0.5, 0.5, 0.5238], ["N", 0.6667, 0.8333, 0.5238], ["N", 0.5, 0.0, 0.5238], ["N", 0.6667, 0.3333, 0.5238], ["N", 0.8333, 0.6667, 0.5238], ["N", 0.8333, 0.1667, 0.5238], ["Ga", 0.0, 0.5, 0.4825], ["Ga", 0.1667, 0.8333, 0.4825], ["Ga", 0.0, 0.0, 0.4825], ["Ga", 0.1667, 0.3333, 0.4825], ["Ga", 0.3333, 0.6667, 0.4825], ["Ga", 0.3333, 0.1667, 0.4825], ["Ga", 0.5, 0.5, 0.4825], ["Ga", 0.6667, 0.8333, 0.4825], ["Ga", 0.5, 0.0, 0.4825], ["Ga", 0.6667, 0.3333, 0.4825], ["Ga", 0.8333, 0.6667, 0.4825], ["Ga", 0.8333, 0.1667, 0.4825], ["N", 0.1667, 0.6667, 0.469], ["N", 0.3333, 1.0, 0.469], ["N", 0.1667, 0.1667, 0.469], ["N", 0.3333, 0.5, 0.469], ["N", 0.5, 0.8333, 0.469], ["N", 0.5, 0.3333, 0.469], ["N", 0.6667, 0.6667, 0.469], ["N", 0.8333, 1.0, 0.469], ["N", 0.6667, 0.1667, 0.469], ["N", 0.8333, 0.5, 0.469], ["N", 0.0, 0.8333, 0.469], ["N", 1.0, 0.3333, 0.469], ["Ga", 0.1667, 0.6667, 0.4277], ["Ga", 0.3333, 1.0, 0.4277], ["Ga", 0.1667, 0.1667, 0.4277], ["Ga", 0.3333, 0.5, 0.4277], ["Ga", 0.5, 0.8333, 0.4277], ["Ga", 0.5, 0.3333, 0.4277], ["Ga", 0.6667, 0.6667, 0.4277], ["Ga", 0.8333, 1.0, 0.4277], ["Ga", 0.6667, 0.1667, 0.4277], ["Ga", 0.8333, 0.5, 0.4277], ["Ga", 0.0, 0.8333, 0.4277], ["Ga", 1.0, 0.3333, 0.4277], ["N", 0.0, 0.5, 0.4142], ["N", 0.1667, 0.8333, 0.4142], ["N", 0.0, 0.0, 0.4142], ["N", 0.1667, 0.3333, 0.4142], ["N", 0.3333, 0.6667, 0.4142], ["N", 0.3333, 0.1667, 0.4142], ["N", 0.5, 0.5, 0.4142], ["N", 0.6667, 0.8333, 0.4142], ["N", 0.5, 0.0, 0.4142], ["N", 0.6667, 0.3333, 0.4142], ["N", 0.8333, 0.6667, 0.4142], ["N", 0.8333, 0.1667, 0.4142], ["Ga", 0.0, 0.5, 0.3729], ["Ga", 0.1667, 0.8333, 0.3729], ["Ga", 0.0, 0.0, 0.3729], ["Ga", 0.1667, 0.3333, 0.3729], ["Ga", 0.3333, 0.6667, 0.3729], ["Ga", 0.3333, 0.1667, 0.3729], ["Ga", 0.5, 0.5, 0.3729], ["Ga", 0.6667, 0.8333, 0.3729], ["Ga", 0.5, 0.0, 0.3729], ["Ga", 0.6667, 0.3333, 0.3729], ["Ga", 0.8333, 0.6667, 0.3729], ["Ga", 0.8333, 0.1667, 0.3729], ["N", 0.1667, 0.6667, 0.3594], ["N", 0.3333, 1.0, 0.3594], ["N", 0.1667, 0.1667, 0.3594], ["N", 0.3333, 0.5, 0.3594], ["N", 0.5, 0.8333, 0.3594], ["N", 0.5, 0.3333, 0.3594], ["N", 0.6667, 0.6667, 0.3594], ["N", 0.8333, 1.0, 0.3594], ["N", 0.6667, 0.1667, 0.3594], ["N", 0.8333, 0.5, 0.3594], ["N", 0.0, 0.8333, 0.3594], ["N", 1.0, 0.3333, 0.3594], ["H", 0.3333, 1.0, 0.3379], ["H", 0.1667, 0.1667, 0.3379], ["H", 0.3333, 0.5, 0.3379], ["H", 0.5, 0.8333, 0.3379], ["H", 0.6667, 0.6667, 0.3379], ["H", 0.6667, 0.1667, 0.3379], ["H", 0.8333, 0.5, 0.3379], ["H", 0.0, 0.8333, 0.3379], ["H", 1.0, 0.3333, 0.3379], ["Ga", 0.9989, 0.4965, 0.9996], ["Ga", 0.1638, 0.8298, 0.0004], ["Ga", 0.9988, 0.9934, 0.0028], ["Ga", 0.171, 0.3286, 0.0004], ["Ga", 0.3276, 0.6572, 1.0], ["Ga", 0.3305, 0.1608, 0.0014], ["Ga", 0.5018, 0.4991, 0.0017], ["Ga", 0.6666, 0.8289, 0.9992], ["Ga", 0.5004, 0.9934, 0.0015], ["Ga", 0.6613, 0.3218, 0.9977], ["Ga", 0.8342, 0.662, 0.0009], ["Ga", 0.8347, 0.1644, 0.0012], ["N", 0.1656, 0.6635, 0.0133], ["N", 0.3329, 0.9936, 0.0142], ["N", 0.1641, 0.1599, 0.0145], ["N", 0.3337, 0.4971, 0.0147], ["N", 0.497, 0.8223, 0.0129], ["N", 0.4995, 0.3297, 0.013], ["N", 0.6691, 0.6655, 0.014], ["N", 0.8313, 0.9954, 0.014], ["N", 0.6677, 0.1628, 0.0142], ["N", 0.8282, 0.4906, 0.0125], ["N", 0.9988, 0.8283, 0.0151], ["N", 0.0037, 0.3313, 0.0131], ["Ga", 0.1668, 0.6664, 0.0546], ["Ga", 0.3331, 0.9988, 0.055], ["Ga", 0.1666, 0.1662, 0.0553], ["Ga", 0.3335, 0.5, 0.0552], ["Ga", 0.4997, 0.8312, 0.0545], ["Ga", 0.5008, 0.3331, 0.0544], ["Ga", 0.6675, 0.6672, 0.0549], ["Ga", 0.8325, 0.9992, 0.055], ["Ga", 0.667, 0.167, 0.0549], ["Ga", 0.8323, 0.4981, 0.0541], ["Ga", 1.0, 0.8324, 0.0555], ["Ga", 0.001, 0.3334, 0.0545], ["N", 0.0, 0.5, 0.0683], ["N", 0.1667, 0.8333, 0.0683], ["N", 0.0, 0.0, 0.0683], ["N", 0.1667, 0.3333, 0.0683], ["N", 0.3333, 0.6667, 0.0683], ["N", 0.3333, 0.1667, 0.0683], ["N", 0.5, 0.5, 0.0683], ["N", 0.6667, 0.8333, 0.0683], ["N", 0.5, 0.0, 0.0683], ["N", 0.6667, 0.3333, 0.0683], ["N", 0.8333, 0.6667, 0.0683], ["N", 0.8333, 0.1667, 0.0683], ["Ga", 0.0, 0.5, 0.1096], ["Ga", 0.1667, 0.8333, 0.1096], ["Ga", 0.0, 0.0, 0.1096], ["Ga", 0.1667, 0.3333, 0.1096], ["Ga", 0.3333, 0.6667, 0.1096], ["Ga", 0.3333, 0.1667, 0.1096], ["Ga", 0.5, 0.5, 0.1096], ["Ga", 0.6667, 0.8333, 0.1096], ["Ga", 0.5, 0.0, 0.1096], ["Ga", 0.6667, 0.3333, 0.1096], ["Ga", 0.8333, 0.6667, 0.1096], ["Ga", 0.8333, 0.1667, 0.1096], ["N", 0.1667, 0.6667, 0.1231], ["N", 0.3333, 1.0, 0.1231], ["N", 0.1667, 0.1667, 0.1231], ["N", 0.3333, 0.5, 0.1231], ["N", 0.5, 0.8333, 0.1231], ["N", 0.5, 0.3333, 0.1231], ["N", 0.6667, 0.6667, 0.1231], ["N", 0.8333, 1.0, 0.1231], ["N", 0.6667, 0.1667, 0.1231], ["N", 0.8333, 0.5, 0.1231], ["N", 0.0, 0.8333, 0.1231], ["N", 1.0, 0.3333, 0.1231], ["Ga", 0.1667, 0.6667, 0.1644], ["Ga", 0.3333, 1.0, 0.1644], ["Ga", 0.1667, 0.1667, 0.1644], ["Ga", 0.3333, 0.5, 0.1644], ["Ga", 0.5, 0.8333, 0.1644], ["Ga", 0.5, 0.3333, 0.1644], ["Ga", 0.6667, 0.6667, 0.1644], ["Ga", 0.8333, 1.0, 0.1644], ["Ga", 0.6667, 0.1667, 0.1644], ["Ga", 0.8333, 0.5, 0.1644], ["Ga", 0.0, 0.8333, 0.1644], ["Ga", 1.0, 0.3333, 0.1644], ["N", 0.0, 0.5, 0.178], ["N", 0.1667, 0.8333, 0.178], ["N", 0.0, 0.0, 0.178], ["N", 0.1667, 0.3333, 0.178], ["N", 0.3333, 0.6667, 0.178], ["N", 0.3333, 0.1667, 0.178], ["N", 0.5, 0.5, 0.178], ["N", 0.6667, 0.8333, 0.178], ["N", 0.5, 0.0, 0.178], ["N", 0.6667, 0.3333, 0.178], ["N", 0.8333, 0.6667, 0.178], ["N", 0.8333, 0.1667, 0.178], ["Ga", 0.0, 0.5, 0.2193], ["Ga", 0.1667, 0.8333, 0.2193], ["Ga", 0.0, 0.0, 0.2193], ["Ga", 0.1667, 0.3333, 0.2193], ["Ga", 0.3333, 0.6667, 0.2193], ["Ga", 0.3333, 0.1667, 0.2193], ["Ga", 0.5, 0.5, 0.2193], ["Ga", 0.6667, 0.8333, 0.2193], ["Ga", 0.5, 0.0, 0.2193], ["Ga", 0.6667, 0.3333, 0.2193], ["Ga", 0.8333, 0.6667, 0.2193], ["Ga", 0.8333, 0.1667, 0.2193], ["N", 0.1667, 0.6667, 0.2328], ["N", 0.3333, 1.0, 0.2328], ["N", 0.1667, 0.1667, 0.2328], ["N", 0.3333, 0.5, 0.2328], ["N", 0.5, 0.8333, 0.2328], ["N", 0.5, 0.3333, 0.2328], ["N", 0.6667, 0.6667, 0.2328], ["N", 0.8333, 1.0, 0.2328], ["N", 0.6667, 0.1667, 0.2328], ["N", 0.8333, 0.5, 0.2328], ["N", 0.0, 0.8333, 0.2328], ["N", 1.0, 0.3333, 0.2328], ["H", 0.3333, 1.0, 0.2543], ["H", 0.1667, 0.1667, 0.2543], ["H", 0.3333, 0.5, 0.2543], ["H", 0.5, 0.8333, 0.2543], ["H", 0.6667, 0.6667, 0.2543], ["H", 0.6667, 0.1667, 0.2543], ["H", 0.8333, 0.5, 0.2543], ["H", 0.0, 0.8333, 0.2543], ["H", 1.0, 0.3333, 0.2543], ["O", 0.6757, 0.5402, 0.9077], ["O", 0.7795, 0.2045, 0.7243], ["O", 0.6575, 0.5846, 0.8497], ["O", 0.5164, 0.2061, 0.7323], ["O", 0.8992, 0.0708, 0.9144], ["O", 0.4233, 0.9321, 0.7248], ["Mg", 0.4861, 0.1822, 0.6467], ["O", 0.132, 0.8184, 0.9622], ["O", 0.1074, 0.3999, 0.9191], ["O", 0.8578, 0.6625, 0.6288], ["Ge", 0.845, 0.0015, 0.9475], ["O", 0.5761, 0.9044, 0.7788], ["O", 0.5704, 0.4751, 0.7071], ["O", 0.3267, 0.1862, 0.6308], ["Ge", 0.5318, 0.7698, 0.8722], ["Mg", 0.6679, 0.049, 0.6544], ["Ge", 0.5582, 0.9135, 0.8156], ["O", 0.1317, 0.9492, 0.9172], ["Ge", 0.347, 0.4764, 0.9466], ["O", 0.961, 0.3415, 0.6801], ["O", 0.9945, 0.494, 0.9612], ["O", 0.8527, 0.1524, 0.9624], ["Ge", 0.6168, 0.6548, 0.703], ["O", 0.0103, 0.4928, 0.6301], ["O", 0.6933, 0.2147, 0.7792], ["Ge", 0.2558, 0.6381, 0.8378], ["O", 0.5912, 0.7114, 0.7374], ["Ge", 0.701, 0.2529, 0.8146], ["O", 0.6995, 0.8445, 0.9593], ["O", 0.6028, 0.3348, 0.8193], ["O", 0.2647, 0.3907, 0.7587], ["O", 0.8866, 0.8627, 0.8612], ["Ge", 0.9927, 0.8224, 0.9451], ["O", 0.1094, 0.0818, 0.7658], ["O", 0.4758, 0.6277, 0.6816], ["O", 0.4799, 0.8883, 0.8811], ["O", 0.7651, 0.8135, 0.7888], ["Mg", 0.1454, 0.143, 0.645], ["O", 0.5122, 0.5418, 0.9635], ["O", 0.3355, 0.2529, 0.7991], ["O", 0.985, 0.9752, 0.9624], ["Ge", 0.1307, 0.5489, 0.9375], ["Mg", 0.038, 0.5746, 0.8792], ["O", 0.8651, 0.3631, 0.8295], ["O", 0.4179, 0.0392, 0.9193], ["Mg", 0.6759, 0.6666, 0.9379], ["O", 0.6868, 0.1487, 0.913], ["O", 0.6223, 0.1825, 0.6794], ["Ge", 0.7127, 0.5155, 0.6444], ["O", 0.0723, 0.0281, 0.6802], ["Ge", 0.6006, 0.3893, 0.7339], ["O", 0.3301, 0.2243, 0.9073], ["O", 0.7803, 0.4322, 0.735], ["O", 0.8928, 0.4196, 0.9052], ["O", 0.9771, 0.9959, 0.6289], ["Ge", 0.4077, 0.4139, 0.7819], ["Mg", 0.1739, 0.5181, 0.7639], ["O", 0.111, 0.4591, 0.8575], ["O", 0.4969, 0.0247, 0.63], ["O", 0.8403, 0.68, 0.9623], ["O", 0.615, 0.0818, 0.8315], ["Mg", 0.9886, 0.9832, 0.8944], ["Ge", 0.5049, 0.7502, 0.6552], ["Ge", 0.8216, 0.3156, 0.7538], ["Ge", 0.7823, 0.7047, 0.8799], ["Ge", 0.5703, 0.4009, 0.8501], ["Ge", 0.6994, 0.8504, 0.7597], ["O", 0.3577, 0.6934, 0.633], ["O", 0.3742, 0.6178, 0.8606], ["Ge", 0.8675, 0.1133, 0.7133], ["O", 0.1609, 0.8157, 0.6316], ["O", 0.165, 0.6756, 0.912], ["O", 0.5611, 0.4384, 0.7658], ["O", 0.4555, 0.5534, 0.8033], ["O", 0.1845, 0.7331, 0.8547], ["Ge", 0.2915, 0.1678, 0.8715], ["O", 0.1331, 0.9883, 0.8199], ["O", 0.9993, 0.201, 0.821], ["O", 0.3929, 0.3356, 0.856], ["O", 0.6395, 0.2804, 0.9593], ["O", 0.1263, 0.3103, 0.6329], ["Ge", 0.1648, 0.2212, 0.742], ["Ge", 0.2279, 0.0761, 0.7899], ["Ge", 0.1978, 0.033, 0.7013], ["O", 0.345, 0.0426, 0.8643], ["O", 0.1686, 0.5261, 0.8079], ["O", 0.1859, 0.7248, 0.6835], ["Ge", 0.5794, 0.1197, 0.9419], ["O", 0.8104, 0.0386, 0.6813], ["Mg", 0.5551, 0.0975, 0.8801], ["O", 0.121, 0.1328, 0.8689], ["O", 0.6311, 0.3186, 0.875], ["O", 0.3352, 0.1346, 0.9641], ["O", 0.7733, 0.7535, 0.6875], ["Mg", 0.996, 0.0305, 0.835], ["O", 0.2746, 0.1966, 0.7194], ["O", 0.8305, 0.1902, 0.63], ["O", 0.1592, 0.895, 0.7249], ["O", 0.8137, 0.517, 0.673], ["O", 0.2386, 0.7041, 0.7478], ["O", 0.3724, 0.8077, 0.8176], ["Mg", 0.2379, 0.4319, 0.8861], ["Mg", 0.0146, 0.6537, 0.6529], ["Mg", 0.8026, 0.3566, 0.6917], ["O", 0.6635, 0.8472, 0.6347], ["Mg", 0.8967, 0.2546, 0.9217], ["O", 0.3502, 0.0535, 0.6825], ["Ge", 0.2918, 0.0869, 0.9304], ["O", 0.2285, 0.3251, 0.9642], ["O", 0.288, 0.6013, 0.96], ["Ge", 0.2368, 0.7905, 0.7165], ["Mg", 0.6441, 0.68, 0.8154], ["O", 0.5304, 0.98, 0.9643], ["O", 0.6208, 0.8291, 0.8378], ["O", 0.0397, 0.2362, 0.7236], ["O", 0.3242, 0.9894, 0.7886], ["Ge", 0.4965, 0.089, 0.7049], ["Ge", 0.9856, 0.3336, 0.6448], ["Mg", 0.2557, 0.9098, 0.8297], ["Mg", 0.2926, 0.8545, 0.8941], ["O", 0.8739, 0.8, 0.9161], ["Ge", 0.0259, 0.364, 0.8247], ["O", 0.6455, 0.7475, 0.8935], ["O", 0.501, 0.8861, 0.6735], ["Mg", 0.389, 0.8866, 0.7657], ["O", 0.8233, 0.9959, 0.7421], ["O", 0.5647, 0.5282, 0.6343], ["O", 0.9796, 0.3904, 0.7697], ["O", 0.6585, 0.3448, 0.63], ["Ge", 0.7641, 0.4551, 0.897], ["O", 0.8783, 0.6078, 0.8755], ["Mg", 0.8658, 0.9094, 0.6619], ["Mg", 0.3289, 0.8559, 0.6515], ["O", 0.3891, 0.5172, 0.9124]]}, "structure_after_r2scan": {"lattice_angstrom": [[9.567, 5.524, 0.0], [-9.567, 5.524, 0.0], [0.0, 0.0, 47.381]], "sites_fractional": [["Ga", 0.0025, 0.5032, 0.5906], ["Ga", 0.1663, 0.8352, 0.5934], ["Ga", 0.9948, 0.9981, 0.5916], ["Ga", 0.1646, 0.3336, 0.5927], ["Ga", 0.3366, 0.6697, 0.5935], ["Ga", 0.3308, 0.1691, 0.592], ["Ga", 0.5091, 0.5018, 0.5951], ["Ga", 0.667, 0.8363, 0.5938], ["Ga", 0.4978, 0.004, 0.5916], ["Ga", 0.6677, 0.335, 0.5904], ["Ga", 0.8393, 0.6727, 0.59], ["Ga", 0.8322, 0.1686, 0.5906], ["N", 0.171, 0.6685, 0.5788], ["N", 0.3306, 0.002, 0.5784], ["N", 0.1635, 0.1684, 0.5786], ["N", 0.338, 0.5007, 0.5816], ["N", 0.5014, 0.8362, 0.5793], ["N", 0.5003, 0.3361, 0.5784], ["N", 0.6687, 0.6714, 0.5793], ["N", 0.8285, 0.0003, 0.5784], ["N", 0.6664, 0.1688, 0.5778], ["N", 0.8351, 0.5017, 0.5777], ["N", 0.0034, 0.8369, 0.5776], ["N", 0.0009, 0.3351, 0.578], ["Ga", 0.168, 0.6677, 0.5377], ["Ga", 0.3325, 0.0, 0.5376], ["Ga", 0.1663, 0.1669, 0.5376], ["Ga", 0.3345, 0.5002, 0.5387], ["Ga", 0.5005, 0.8338, 0.538], ["Ga", 0.4995, 0.3339, 0.5376], ["Ga", 0.6664, 0.6674, 0.5379], ["Ga", 0.8322, 0.9993, 0.5375], ["Ga", 0.6663, 0.1667, 0.537], ["Ga", 0.8336, 0.5, 0.5369], ["Ga", 0.0014, 0.8342, 0.5371], ["Ga", 0.0005, 0.3336, 0.5371], ["N", 0.0, 0.5, 0.5238], ["N", 0.1667, 0.8333, 0.5238], ["N", 0.0, 0.0, 0.5238], ["N", 0.1667, 0.3333, 0.5238], ["N", 0.3333, 0.6667, 0.5238], ["N", 0.3333, 0.1667, 0.5238], ["N", 0.5, 0.5, 0.5238], ["N", 0.6667, 0.8333, 0.5238], ["N", 0.5, 0.0, 0.5238], ["N", 0.6667, 0.3333, 0.5238], ["N", 0.8333, 0.6667, 0.5238], ["N", 0.8333, 0.1667, 0.5238], ["Ga", 0.0, 0.5, 0.4825], ["Ga", 0.1667, 0.8333, 0.4825], ["Ga", 0.0, 0.0, 0.4825], ["Ga", 0.1667, 0.3333, 0.4825], ["Ga", 0.3333, 0.6667, 0.4825], ["Ga", 0.3333, 0.1667, 0.4825], ["Ga", 0.5, 0.5, 0.4825], ["Ga", 0.6667, 0.8333, 0.4825], ["Ga", 0.5, 0.0, 0.4825], ["Ga", 0.6667, 0.3333, 0.4825], ["Ga", 0.8333, 0.6667, 0.4825], ["Ga", 0.8333, 0.1667, 0.4825], ["N", 0.1667, 0.6667, 0.469], ["N", 0.3333, 1.0, 0.469], ["N", 0.1667, 0.1667, 0.469], ["N", 0.3333, 0.5, 0.469], ["N", 0.5, 0.8333, 0.469], ["N", 0.5, 0.3333, 0.469], ["N", 0.6667, 0.6667, 0.469], ["N", 0.8333, 1.0, 0.469], ["N", 0.6667, 0.1667, 0.469], ["N", 0.8333, 0.5, 0.469], ["N", 0.0, 0.8333, 0.469], ["N", 1.0, 0.3333, 0.469], ["Ga", 0.1667, 0.6667, 0.4277], ["Ga", 0.3333, 1.0, 0.4277], ["Ga", 0.1667, 0.1667, 0.4277], ["Ga", 0.3333, 0.5, 0.4277], ["Ga", 0.5, 0.8333, 0.4277], ["Ga", 0.5, 0.3333, 0.4277], ["Ga", 0.6667, 0.6667, 0.4277], ["Ga", 0.8333, 1.0, 0.4277], ["Ga", 0.6667, 0.1667, 0.4277], ["Ga", 0.8333, 0.5, 0.4277], ["Ga", 0.0, 0.8333, 0.4277], ["Ga", 1.0, 0.3333, 0.4277], ["N", 0.0, 0.5, 0.4142], ["N", 0.1667, 0.8333, 0.4142], ["N", 0.0, 0.0, 0.4142], ["N", 0.1667, 0.3333, 0.4142], ["N", 0.3333, 0.6667, 0.4142], ["N", 0.3333, 0.1667, 0.4142], ["N", 0.5, 0.5, 0.4142], ["N", 0.6667, 0.8333, 0.4142], ["N", 0.5, 0.0, 0.4142], ["N", 0.6667, 0.3333, 0.4142], ["N", 0.8333, 0.6667, 0.4142], ["N", 0.8333, 0.1667, 0.4142], ["Ga", 0.0, 0.5, 0.3729], ["Ga", 0.1667, 0.8333, 0.3729], ["Ga", 0.0, 0.0, 0.3729], ["Ga", 0.1667, 0.3333, 0.3729], ["Ga", 0.3333, 0.6667, 0.3729], ["Ga", 0.3333, 0.1667, 0.3729], ["Ga", 0.5, 0.5, 0.3729], ["Ga", 0.6667, 0.8333, 0.3729], ["Ga", 0.5, 0.0, 0.3729], ["Ga", 0.6667, 0.3333, 0.3729], ["Ga", 0.8333, 0.6667, 0.3729], ["Ga", 0.8333, 0.1667, 0.3729], ["N", 0.1667, 0.6667, 0.3594], ["N", 0.3333, 1.0, 0.3594], ["N", 0.1667, 0.1667, 0.3594], ["N", 0.3333, 0.5, 0.3594], ["N", 0.5, 0.8333, 0.3594], ["N", 0.5, 0.3333, 0.3594], ["N", 0.6667, 0.6667, 0.3594], ["N", 0.8333, 1.0, 0.3594], ["N", 0.6667, 0.1667, 0.3594], ["N", 0.8333, 0.5, 0.3594], ["N", 0.0, 0.8333, 0.3594], ["N", 1.0, 0.3333, 0.3594], ["H", 0.3333, 1.0, 0.3379], ["H", 0.1667, 0.1667, 0.3379], ["H", 0.3333, 0.5, 0.3379], ["H", 0.5, 0.8333, 0.3379], ["H", 0.6667, 0.6667, 0.3379], ["H", 0.6667, 0.1667, 0.3379], ["H", 0.8333, 0.5, 0.3379], ["H", 0.0, 0.8333, 0.3379], ["H", 1.0, 0.3333, 0.3379], ["Ga", 0.9989, 0.4989, 0.9994], ["Ga", 0.1636, 0.8323, 0.0], ["Ga", 0.9992, 0.9961, 0.0026], ["Ga", 0.171, 0.3311, 0.0002], ["Ga", 0.3275, 0.66, 0.9999], ["Ga", 0.331, 0.1627, 0.001], ["Ga", 0.5019, 0.5015, 0.0015], ["Ga", 0.6672, 0.8315, 0.999], ["Ga", 0.5008, 0.9956, 0.001], ["Ga", 0.6616, 0.3244, 0.9977], ["Ga", 0.8345, 0.6644, 0.0004], ["Ga", 0.8351, 0.1674, 0.0012], ["N", 0.1655, 0.6662, 0.0131], ["N", 0.3333, 0.9959, 0.0136], ["N", 0.1651, 0.1627, 0.0142], ["N", 0.3338, 0.4995, 0.0144], ["N", 0.4977, 0.8251, 0.0126], ["N", 0.4996, 0.3319, 0.0128], ["N", 0.6696, 0.668, 0.0137], ["N", 0.832, 0.9979, 0.0138], ["N", 0.6676, 0.1645, 0.014], ["N", 0.8287, 0.4933, 0.0123], ["N", 0.9988, 0.8306, 0.0149], ["N", 0.004, 0.334, 0.013], ["Ga", 0.1667, 0.6667, 0.0545], ["Ga", 0.3331, 0.999, 0.0547], ["Ga", 0.1667, 0.1666, 0.0552], ["Ga", 0.3334, 0.5002, 0.0551], ["Ga", 0.4997, 0.8317, 0.0544], ["Ga", 0.5008, 0.3334, 0.0544], ["Ga", 0.6675, 0.6675, 0.0548], ["Ga", 0.8326, 0.9994, 0.055], ["Ga", 0.6669, 0.1671, 0.0549], ["Ga", 0.8322, 0.4985, 0.0541], ["Ga", 0.9999, 0.8326, 0.0555], ["Ga", 0.001, 0.3338, 0.0545], ["N", 0.0, 0.5, 0.0683], ["N", 0.1667, 0.8333, 0.0683], ["N", 0.0, 0.0, 0.0683], ["N", 0.1667, 0.3333, 0.0683], ["N", 0.3333, 0.6667, 0.0683], ["N", 0.3333, 0.1667, 0.0683], ["N", 0.5, 0.5, 0.0683], ["N", 0.6667, 0.8333, 0.0683], ["N", 0.5, 0.0, 0.0683], ["N", 0.6667, 0.3333, 0.0683], ["N", 0.8333, 0.6667, 0.0683], ["N", 0.8333, 0.1667, 0.0683], ["Ga", 0.0, 0.5, 0.1096], ["Ga", 0.1667, 0.8333, 0.1096], ["Ga", 0.0, 0.0, 0.1096], ["Ga", 0.1667, 0.3333, 0.1096], ["Ga", 0.3333, 0.6667, 0.1096], ["Ga", 0.3333, 0.1667, 0.1096], ["Ga", 0.5, 0.5, 0.1096], ["Ga", 0.6667, 0.8333, 0.1096], ["Ga", 0.5, 0.0, 0.1096], ["Ga", 0.6667, 0.3333, 0.1096], ["Ga", 0.8333, 0.6667, 0.1096], ["Ga", 0.8333, 0.1667, 0.1096], ["N", 0.1667, 0.6667, 0.1231], ["N", 0.3333, 1.0, 0.1231], ["N", 0.1667, 0.1667, 0.1231], ["N", 0.3333, 0.5, 0.1231], ["N", 0.5, 0.8333, 0.1231], ["N", 0.5, 0.3333, 0.1231], ["N", 0.6667, 0.6667, 0.1231], ["N", 0.8333, 1.0, 0.1231], ["N", 0.6667, 0.1667, 0.1231], ["N", 0.8333, 0.5, 0.1231], ["N", 0.0, 0.8333, 0.1231], ["N", 1.0, 0.3333, 0.1231], ["Ga", 0.1667, 0.6667, 0.1644], ["Ga", 0.3333, 1.0, 0.1644], ["Ga", 0.1667, 0.1667, 0.1644], ["Ga", 0.3333, 0.5, 0.1644], ["Ga", 0.5, 0.8333, 0.1644], ["Ga", 0.5, 0.3333, 0.1644], ["Ga", 0.6667, 0.6667, 0.1644], ["Ga", 0.8333, 1.0, 0.1644], ["Ga", 0.6667, 0.1667, 0.1644], ["Ga", 0.8333, 0.5, 0.1644], ["Ga", 0.0, 0.8333, 0.1644], ["Ga", 1.0, 0.3333, 0.1644], ["N", 0.0, 0.5, 0.178], ["N", 0.1667, 0.8333, 0.178], ["N", 0.0, 0.0, 0.178], ["N", 0.1667, 0.3333, 0.178], ["N", 0.3333, 0.6667, 0.178], ["N", 0.3333, 0.1667, 0.178], ["N", 0.5, 0.5, 0.178], ["N", 0.6667, 0.8333, 0.178], ["N", 0.5, 0.0, 0.178], ["N", 0.6667, 0.3333, 0.178], ["N", 0.8333, 0.6667, 0.178], ["N", 0.8333, 0.1667, 0.178], ["Ga", 0.0, 0.5, 0.2193], ["Ga", 0.1667, 0.8333, 0.2193], ["Ga", 0.0, 0.0, 0.2193], ["Ga", 0.1667, 0.3333, 0.2193], ["Ga", 0.3333, 0.6667, 0.2193], ["Ga", 0.3333, 0.1667, 0.2193], ["Ga", 0.5, 0.5, 0.2193], ["Ga", 0.6667, 0.8333, 0.2193], ["Ga", 0.5, 0.0, 0.2193], ["Ga", 0.6667, 0.3333, 0.2193], ["Ga", 0.8333, 0.6667, 0.2193], ["Ga", 0.8333, 0.1667, 0.2193], ["N", 0.1667, 0.6667, 0.2328], ["N", 0.3333, 1.0, 0.2328], ["N", 0.1667, 0.1667, 0.2328], ["N", 0.3333, 0.5, 0.2328], ["N", 0.5, 0.8333, 0.2328], ["N", 0.5, 0.3333, 0.2328], ["N", 0.6667, 0.6667, 0.2328], ["N", 0.8333, 1.0, 0.2328], ["N", 0.6667, 0.1667, 0.2328], ["N", 0.8333, 0.5, 0.2328], ["N", 0.0, 0.8333, 0.2328], ["N", 1.0, 0.3333, 0.2328], ["H", 0.3333, 1.0, 0.2543], ["H", 0.1667, 0.1667, 0.2543], ["H", 0.3333, 0.5, 0.2543], ["H", 0.5, 0.8333, 0.2543], ["H", 0.6667, 0.6667, 0.2543], ["H", 0.6667, 0.1667, 0.2543], ["H", 0.8333, 0.5, 0.2543], ["H", 0.0, 0.8333, 0.2543], ["H", 1.0, 0.3333, 0.2543], ["O", 0.6719, 0.5452, 0.9078], ["O", 0.7824, 0.213, 0.7243], ["O", 0.6503, 0.5882, 0.85], ["O", 0.5194, 0.2126, 0.7319], ["O", 0.8986, 0.077, 0.9141], ["O", 0.4262, 0.9373, 0.7246], ["Mg", 0.4859, 0.1815, 0.6463], ["O", 0.1337, 0.8281, 0.9617], ["O", 0.107, 0.4116, 0.9181], ["O", 0.8563, 0.6603, 0.6285], ["Ge", 0.8447, 0.0074, 0.9473], ["O", 0.5762, 0.9128, 0.7792], ["O", 0.574, 0.4833, 0.7082], ["O", 0.3265, 0.1842, 0.6303], ["Ge", 0.5278, 0.7771, 0.8726], ["Mg", 0.6676, 0.0484, 0.6542], ["Ge", 0.5554, 0.9209, 0.8159], ["O", 0.1303, 0.9543, 0.9167], ["Ge", 0.3442, 0.4827, 0.9464], ["O", 0.9585, 0.34, 0.6798], ["O", 0.9944, 0.5003, 0.9609], ["O", 0.8512, 0.1569, 0.9623], ["Ge", 0.6232, 0.6636, 0.7042], ["O", 0.0079, 0.4918, 0.63], ["O", 0.6925, 0.2215, 0.7794], ["Ge", 0.2526, 0.6445, 0.8375], ["O", 0.5986, 0.7218, 0.7386], ["Ge", 0.6986, 0.2601, 0.8147], ["O", 0.6989, 0.8498, 0.9589], ["O", 0.6001, 0.3417, 0.8195], ["O", 0.268, 0.3997, 0.7586], ["O", 0.8782, 0.8635, 0.8602], ["Ge", 0.9922, 0.8285, 0.9446], ["O", 0.1101, 0.0883, 0.7649], ["O", 0.482, 0.6315, 0.6822], ["O", 0.474, 0.8948, 0.8811], ["O", 0.7708, 0.8325, 0.7907], ["Mg", 0.1483, 0.1471, 0.645], ["O", 0.5091, 0.5451, 0.9633], ["O", 0.3311, 0.2586, 0.7992], ["O", 0.9846, 0.9804, 0.9619], ["Ge", 0.131, 0.5591, 0.9372], ["Mg", 0.0334, 0.5784, 0.8788], ["O", 0.8637, 0.3708, 0.8292], ["O", 0.417, 0.0523, 0.9187], ["Mg", 0.6735, 0.6718, 0.938], ["O", 0.6849, 0.1538, 0.9127], ["O", 0.6232, 0.1834, 0.6791], ["Ge", 0.7103, 0.515, 0.6442], ["O", 0.0758, 0.0355, 0.6807], ["Ge", 0.6031, 0.3953, 0.7347], ["O", 0.3162, 0.2281, 0.9063], ["O", 0.7826, 0.4392, 0.7361], ["O", 0.889, 0.4246, 0.9047], ["O", 0.9806, 0.9974, 0.6291], ["Ge", 0.4086, 0.4207, 0.7823], ["Mg", 0.1762, 0.525, 0.764], ["O", 0.1087, 0.4649, 0.8569], ["O", 0.4966, 0.0241, 0.6298], ["O", 0.8406, 0.6859, 0.9618], ["O", 0.6108, 0.0892, 0.8317], ["Mg", 0.9829, 0.9864, 0.8931], ["Ge", 0.5068, 0.7499, 0.6553], ["Ge", 0.8229, 0.3212, 0.7542], ["Ge", 0.7768, 0.7081, 0.8799], ["Ge", 0.564, 0.405, 0.8503], ["Ge", 0.7048, 0.8631, 0.7607], ["O", 0.3601, 0.692, 0.6328], ["O", 0.3714, 0.6256, 0.8605], ["Ge", 0.8708, 0.122, 0.7132], ["O", 0.1614, 0.8131, 0.6311], ["O", 0.1604, 0.6836, 0.9114], ["O", 0.5612, 0.4416, 0.7666], ["O", 0.4591, 0.5632, 0.8031], ["O", 0.1784, 0.7376, 0.854], ["Ge", 0.2826, 0.1702, 0.8705], ["O", 0.1264, 0.9882, 0.8184], ["O", 0.9927, 0.2049, 0.8199], ["O", 0.3858, 0.3387, 0.8554], ["O", 0.6424, 0.2868, 0.9591], ["O", 0.1258, 0.3112, 0.6325], ["Ge", 0.1684, 0.2305, 0.7417], ["Ge", 0.2268, 0.0822, 0.7894], ["Ge", 0.2015, 0.0404, 0.7019], ["O", 0.3387, 0.0472, 0.8638], ["O", 0.1674, 0.5318, 0.8076], ["O", 0.1876, 0.7297, 0.6837], ["Ge", 0.5775, 0.1262, 0.9415], ["O", 0.8106, 0.0411, 0.6817], ["Mg", 0.5508, 0.1038, 0.8801], ["O", 0.1117, 0.1299, 0.8666], ["O", 0.6252, 0.3235, 0.8752], ["O", 0.3359, 0.1531, 0.9631], ["O", 0.7798, 0.7611, 0.6887], ["Mg", 0.9859, 0.0282, 0.8327], ["O", 0.2795, 0.2056, 0.7195], ["O", 0.83, 0.1897, 0.6297], ["O", 0.1636, 0.9017, 0.7252], ["O", 0.8095, 0.5169, 0.6732], ["O", 0.241, 0.7105, 0.748], ["O", 0.3696, 0.8135, 0.8173], ["Mg", 0.2387, 0.4425, 0.8856], ["Mg", 0.0137, 0.654, 0.6527], ["Mg", 0.8018, 0.3579, 0.6913], ["O", 0.6646, 0.8483, 0.6347], ["Mg", 0.8959, 0.2626, 0.9221], ["O", 0.3519, 0.0591, 0.6827], ["Ge", 0.2884, 0.0958, 0.93], ["O", 0.2188, 0.3315, 0.963], ["O", 0.2894, 0.6113, 0.9593], ["Ge", 0.2398, 0.7962, 0.7166], ["Mg", 0.6465, 0.6916, 0.8161], ["O", 0.5237, 0.9839, 0.9633], ["O", 0.617, 0.837, 0.8384], ["O", 0.0437, 0.245, 0.7231], ["O", 0.3259, 0.9984, 0.7882], ["Ge", 0.4987, 0.0941, 0.705], ["Ge", 0.9846, 0.333, 0.6445], ["Mg", 0.2509, 0.9141, 0.8291], ["Mg", 0.2865, 0.8638, 0.8937], ["O", 0.8725, 0.8051, 0.9154], ["Ge", 0.0234, 0.3693, 0.8241], ["O", 0.6423, 0.7544, 0.8934], ["O", 0.5009, 0.8857, 0.6733], ["Mg", 0.3899, 0.8946, 0.7656], ["O", 0.8267, 0.0084, 0.7428], ["O", 0.5636, 0.5289, 0.6338], ["O", 0.9816, 0.3946, 0.7699], ["O", 0.6578, 0.3449, 0.6297], ["Ge", 0.7599, 0.46, 0.897], ["O", 0.8717, 0.6102, 0.8748], ["Mg", 0.8686, 0.9143, 0.6623], ["Mg", 0.3293, 0.8545, 0.6511], ["O", 0.389, 0.5254, 0.9122]]}, "definitions": "The barrier for holes is the channel's valence edge less the insulator's, and that for electrons is the insulator's conduction edge less the channel's. By our own rule, the glass's valence edge passes over one filled level for every 20 anions, which in oxides usually puts it 0.2 to 0.7 eV under the highest, and with nitrogen can put it further. Its conduction edge passes over up to as many empty levels that are spread over fewer than ten atoms.", "notes_on_the_results": {"known_limit": "Against 12 measured cases on GaN and SiC, ten of this method's conduction edges were within about 0.8 eV, as often high as low. MgO's was about 3 eV too low, and that of an oxide of Al and Ti 1.5 eV too high. So a change in the barrier for electrons between insulators was no better than predicting none. "}, "run_times": ["r²SCAN and HSE06 on the channel's crystal (4 atoms): 11 s on 16 vCPUs (Intel Xeon).", "melt, quench and vibrations of the glass with PET-MAD, 6 runs (117 atoms): 1,031 to 1,097 s each on 4 vCPUs (Intel Xeon).", "r²SCAN relaxation of the glass in the DFT code, 6 runs (117 atoms): 153 to 381 s each on 16 vCPUs (AMD EPYC, Intel Xeon).", "levels of the glass in the DFT code, once with HSE06 and twice with dielectric-dependent PBE0, 6 runs (117 atoms): 289 to 491 s each on 16 vCPUs (AMD EPYC).", "melt and quench of the insulator on the channel with PET-MAD, 10 runs (302 atoms): 1,210 to 2,811 s each on 16 vCPUs (AMD EPYC).", "r²SCAN relaxation of the stack in the DFT code, 10 runs (392 atoms): 308 to 694 s each on 16 vCPUs (AMD EPYC, Intel Xeon)."]}